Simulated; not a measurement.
{"material": "Bi on AlN(0001)", "family": "contacts to nitride semiconductors", "design": {"semiconductor": "AlN", "face": "(0001)", "contact": "Bi"}, "name": "Bi on AlN(0001)", "semiconductor": "AlN", "semiconductor_face": "(0001)", "contact": "Bi", "contact_structure": "arsenic type", "contact_space_group": "R-3m", "spin": "none, so any magnetic order is left out", "terminating_element": null, "segregated_element": null, "method": "Periodic cells of alternating semiconductor and contact, each with two interfaces and its own orientation of the contact, which takes the strain. The learned potential PET-MAD chose each cell's endings and arrangement. Our DFT code then relaxed all but the semiconductor's middle in r²SCAN (PAW, 480 eV). A barrier joins r²SCAN's Fermi level to the bulk's HSE06 band edges through the electrostatic potential in that middle, with spin–orbit coupling in the valence edge. It is the named face's, and the interface energy is the mean of that face's and the opposite one's. The interface energy is against the bulk semiconductor and the strained contact, whose strain energy is the learned potential's, at the chemical potentials given, which are in the middle of any range that is left free, and against the pure element for any added atoms. That with no reservoir has each cell at the potentials that favour it least, of those that the two crystals allow. A relaxation has settled once its forces are under 0.12 eV/Å and the next step promises under 0.03 eV, or once they are under 0.35 eV/Å and two steps have gained under 0.03 eV.", "check_against_measurements": {"summary": "This method failed its comparison with measurements on such contacts. Against published electron barriers of 13 contacts on GaN and AlN, it was 1.16 eV off (root mean square), though studies of n-type and p-type layers differ by more than that among themselves. Within one study, the difference between two contacts was 1.00 eV off, which is worse than the 0.42 eV of predicting none. AlGaN₂, BN, most compounds and interface energies are unchecked. That comparison came before the search was made to favour stoichiometric faces, and a rerun of most of its cases was still worse than predicting none. The calculated gaps of GaN and AlN are 3.15 and 5.61 eV, against a measured 3.43 (Liu et al., MRS Proceedings) and 6.02 (Physical Review B 82, 075208, 2010). So these values are this method's, and aren't known to be a real contact's.", "properties": {}}, "notes": ["on this polar face the barrier is rough, as the potential's slope in the semiconductor's middle is followed in a straight line to the face", "every interface is clean and at 0 K; the search lets the outer 3 to 4 Å of each crystal mix, which for a reactive metal can take up most or all of the contact, as that may be only 11 Å thick", "the search is short and can miss the lowest arrangement, and the barriers have no image lowering or band bending", "the k-mesh is shifted to leave out the zone's centre, so states at a band's very edge aren't sampled; a negative barrier means that the Fermi level lies in the band, and its size is rough", "VASP supplied the band edges' small steps from the k-mesh to the true extrema, and the spin–orbit shift", "in choosing the cells, any more or less N than a stoichiometric face has was priced at whichever end of the semiconductor's range of chemical potentials favours it least", "the search could add or remove outer atoms, so the element that meets the contact needn't be the one that usually ends this face"], "electron_barrier_eV": 2.13, "hole_barrier_eV": 3.48, "hse06_band_gap_eV": 5.61, "interface_energy_J_per_m2": 1.97, "interface_energy_with_no_reservoir_J_per_m2": 1.97, "values_are": "means over the cells", "cells_without_a_result": 0, "barrier_standard_error_eV": 0.16, "barrier_standard_error_is": "from the 0.27 eV by which such a contact's cells usually scatter", "chemical_potentials_against_the_elements_eV": {"Al": -1.63, "N": -1.63, "Bi": 0.0}, "cells": [{"contact_face": "(10-11)", "contact_strains_percent": [4.7, -5.3], "area_angstrom2": 58.5, "formula": "Al63Bi22N63", "electron_barrier_eV": 2.07, "hole_barrier_eV": 3.54, "interface_energy_J_per_m2": 1.97, "rough_electron_barrier_at_the_opposite_face_eV": 3.15, "k_mesh": [4, 4, 1], "largest_force_eV_per_angstrom": 0.06, "relaxation_settled": true, "thickest_mixed_layer_angstrom": 0.0, "contact_atoms": 22, "contact_atoms_over_3.6_angstrom_from_the_semiconductors": 12, "structure_from_the_learned_potential": {"lattice_angstrom": [[-1.553, 8.069, 0.0], [-6.212, -5.38, 0.0], [-2.06, -0.206, 36.923]], "species": ["Bi", "Bi", "Bi", "Bi", "Bi", "N", "N", "N", "N", "N", "N", "N", "Al", "Al", "Al", "Al", "Al", "Al", "Al", "N", "N", "N", "N", "N", "N", "N", "Al", "Al", "Al", "Al", "Al", "Al", "Al", "N", "N", "N", "N", "N", "N", "N", "Al", "Al", "Al", "Al", "Al", "Al", "Al", "N", "N", "N", "N", "N", "N", "N", "Al", "Al", "Al", "Al", "Al", "Al", "Al", "N", "N", "N", "N", "N", "N", "N", "Al", "Al", "Al", "Al", "Al", "Al", "Al", "N", "N", "N", "N", "N", "N", "N", "Al", "Al", "Al", "Al", "Al", "Al", "Al", "N", "N", "N", "N", "N", "N", "N", "Al", "Al", "Al", "Al", "Al", "Al", "Al", "N", "N", "N", "N", "N", "N", "N", "Al", "Al", "Al", "Al", "Al", "Al", "Al", "N", "N", "N", "N", "N", "N", "N", "Al", "Al", "Al", "Al", "Al", "Al", "Al", "Bi", "Bi", "Bi", "Bi", "Bi", "Bi", "Bi", "Bi", "Bi", "Bi", "Bi", "Bi", "Bi", "Bi", "Bi", "Bi", "Bi"], "cartesian_positions_angstrom": [[-6.211, -0.011, -12.556], [-3.137, 5.632, -12.541], [-4.419, 2.573, -12.537], [-4.866, -2.852, -12.537], [-1.556, 0.891, -12.009], [-6.215, -0.004, -10.278], [-3.105, 5.383, -10.258], [-4.656, 2.68, -10.256], [-4.668, -2.694, -10.254], [-3.029, 0.039, -10.221], [-1.557, 2.598, -10.218], [-0.078, 0.042, -10.22], [-1.553, 4.421, -9.735], [-6.266, 1.817, -9.736], [-4.61, -0.868, -9.735], [-4.66, 4.479, -9.684], [-3.119, 1.792, -9.584], [-1.551, -0.913, -9.583], [-6.205, -3.581, -9.584], [-1.552, 4.471, -7.816], [-6.221, 1.797, -7.817], [-4.651, -0.892, -7.816], [-4.659, 4.481, -7.791], [-3.121, 1.8, -7.715], [-1.553, -0.915, -7.715], [-6.197, -3.579, -7.715], [-6.212, -0.001, -7.211], [-4.645, -2.674, -7.164], [-3.098, 5.357, -7.165], [-4.681, 2.692, -7.164], [-1.553, 2.694, -7.159], [-7.76, 2.684, -7.159], [-3.112, -0.004, -7.158], [-4.651, -2.683, -5.273], [-6.212, -0.002, -5.301], [-3.11, -0.002, -5.268], [-4.67, 2.691, -5.273], [0.003, -0.004, -5.268], [-1.552, 2.692, -5.268], [-3.103, 5.368, -5.274], [-6.209, -3.586, -4.68], [-1.548, 4.482, -4.676], [-4.662, -0.893, -4.676], [-6.215, 1.788, -4.676], [-1.554, -0.902, -4.68], [-3.109, 1.795, -4.68], [-4.659, 4.482, -4.673], [-6.212, -3.586, -2.781], [-1.553, 4.483, -2.781], [-4.659, -0.897, -2.781], [-6.212, 1.793, -2.781], [-1.553, -0.897, -2.781], [-3.106, 1.793, -2.781], [-4.659, 4.483, -2.781], [-4.659, -2.69, -2.193], [-6.212, 0.0, -2.193], [-3.106, 0.0, -2.193], [-4.659, 2.69, -2.193], [0.0, 0.0, -2.193], [-1.553, 2.69, -2.193], [-3.106, 5.38, -2.193], [-4.659, -2.69, -0.294], [-6.212, 0.0, -0.294], [-3.106, 0.0, -0.294], [-4.659, 2.69, -0.294], [0.0, 0.0, -0.294], [-1.553, 2.69, -0.294], [-3.106, 5.38, -0.294], [-6.212, -3.586, 0.294], [-1.553, 4.483, 0.294], [-4.659, -0.897, 0.294], [-6.212, 1.793, 0.294], [-1.553, -0.897, 0.294], [-3.106, 1.793, 0.294], [-4.659, 4.483, 0.294], [-6.212, -3.586, 2.193], [-1.553, 4.483, 2.193], [-4.659, -0.897, 2.193], [-6.212, 1.793, 2.193], [-1.553, -0.897, 2.193], [-3.106, 1.793, 2.193], [-4.659, 4.483, 2.193], [-4.659, -2.69, 2.781], [-6.212, 0.0, 2.781], [-3.106, 0.0, 2.781], [-4.659, 2.69, 2.781], [0.0, 0.0, 2.781], [-1.553, 2.69, 2.781], [-3.106, 5.38, 2.781], [-4.662, -2.69, 4.696], [-6.212, 0.005, 4.691], [-3.106, 0.003, 4.696], [-4.663, 2.688, 4.69], [0.004, -0.002, 4.69], [-1.553, 2.69, 4.69], [-3.104, 5.378, 4.695], [-6.218, -3.593, 5.261], [-1.545, 4.482, 5.262], [-4.663, -0.893, 5.256], [-6.212, 1.794, 5.275], [-1.548, -0.894, 5.254], [-3.109, 1.802, 5.262], [-4.66, 4.478, 5.255], [-1.548, -0.892, 7.169], [-4.659, 4.477, 7.17], [-4.665, -0.893, 7.173], [-1.534, 4.482, 7.179], [-6.223, -3.601, 7.178], [-3.113, 1.812, 7.179], [-6.21, 1.795, 7.209], [-4.668, -2.697, 7.697], [-3.097, 5.377, 7.696], [-3.105, 0.013, 7.697], [-1.552, 2.691, 7.75], [-1.556, 8.064, 7.768], [-6.206, 0.003, 7.767], [-4.661, 2.697, 7.771], [-3.088, 5.377, 9.597], [-4.676, -2.704, 9.602], [-3.108, 0.024, 9.6], [-1.551, 2.692, 9.666], [-1.577, 8.046, 9.721], [-6.18, -0.01, 9.725], [-4.665, 2.724, 9.728], [-4.604, -0.931, 10.166], [-4.654, 4.551, 10.185], [-6.216, -3.585, 10.269], [-1.609, -0.923, 10.189], [-3.099, 1.798, 10.27], [-1.559, 4.481, 10.266], [-6.212, 1.795, 10.343], [-3.129, -1.809, 12.821], [-3.011, 1.399, 13.077], [-5.932, -3.416, 13.079], [-1.96, 4.63, 13.065], [-6.218, 1.762, 13.203], [-4.167, 3.42, 16.019], [-5.742, -1.043, 16.017], [-1.068, -0.132, 16.033], [-3.668, 0.761, 17.524], [-5.223, -3.73, 17.527], [-2.096, 5.238, 17.525], [-6.259, 1.64, 19.897], [-1.559, 2.528, 19.886], [-3.138, -1.971, 19.91], [-5.722, -1.041, 21.41], [-1.081, -0.164, 21.406], [-4.158, 3.409, 21.402]]}, "structure_relaxed_in_r2scan": {"lattice_angstrom": [[-1.553, 8.069, 0.0], [-6.212, -5.38, 0.0], [-1.6, -0.251, 36.76]], "species": ["Bi", "Bi", "Bi", "Bi", "Bi", "N", "N", "N", "N", "N", "N", "N", "Al", "Al", "Al", "Al", "Al", "Al", "Al", "N", "N", "N", "N", "N", "N", "N", "Al", "Al", "Al", "Al", "Al", "Al", "Al", "N", "N", "N", "N", "N", "N", "N", "Al", "Al", "Al", "Al", "Al", "Al", "Al", "N", "N", "N", "N", "N", "N", "N", "Al", "Al", "Al", "Al", "Al", "Al", "Al", "N", "N", "N", "N", "N", "N", "N", "Al", "Al", "Al", "Al", "Al", "Al", "Al", "N", "N", "N", "N", "N", "N", "N", "Al", "Al", "Al", "Al", "Al", "Al", "Al", "N", "N", "N", "N", "N", "N", "N", "Al", "Al", "Al", "Al", "Al", "Al", "Al", "N", "N", "N", "N", "N", "N", "N", "Al", "Al", "Al", "Al", "Al", "Al", "Al", "N", "N", "N", "N", "N", "N", "N", "Al", "Al", "Al", "Al", "Al", "Al", "Al", "Bi", "Bi", "Bi", "Bi", "Bi", "Bi", "Bi", "Bi", "Bi", "Bi", "Bi", "Bi", "Bi", "Bi", "Bi", "Bi", "Bi"], "cartesian_positions_angstrom": [[-6.252, -0.102, -12.524], [-3.162, 5.827, -12.543], [-4.518, 2.419, -12.515], [-4.749, -2.905, -12.518], [-1.57, 0.963, -12.085], [-6.217, -0.01, -10.253], [-3.106, 5.401, -10.259], [-4.66, 2.669, -10.23], [-4.659, -2.699, -10.236], [-3.041, 0.037, -10.179], [-1.56, 2.63, -10.18], [-0.062, 0.042, -10.183], [-1.564, 4.435, -9.717], [-6.271, 1.816, -9.713], [-4.606, -0.871, -9.72], [-4.649, 4.478, -9.686], [-3.112, 1.79, -9.585], [-1.548, -0.893, -9.593], [-6.212, -3.58, -9.594], [-1.556, 4.481, -7.788], [-6.217, 1.793, -7.786], [-4.655, -0.894, -7.791], [-4.656, 4.48, -7.777], [-3.119, 1.803, -7.7], [-1.554, -0.912, -7.703], [-6.199, -3.576, -7.705], [-6.213, -0.002, -7.202], [-4.646, -2.677, -7.169], [-3.101, 5.365, -7.165], [-4.677, 2.691, -7.164], [-1.552, 2.698, -7.164], [-7.762, 2.687, -7.168], [-3.111, -0.002, -7.166], [-4.65, -2.683, -5.267], [-6.212, -0.001, -5.286], [-3.111, -0.001, -5.262], [-4.669, 2.693, -5.264], [0.002, -0.002, -5.262], [-1.551, 2.694, -5.261], [-3.104, 5.37, -5.264], [-6.208, -3.586, -4.689], [-1.549, 4.483, -4.682], [-4.66, -0.893, -4.683], [-6.215, 1.79, -4.683], [-1.554, -0.899, -4.689], [-3.108, 1.796, -4.689], [-4.659, 4.483, -4.678], [-6.212, -3.586, -2.781], [-1.553, 4.483, -2.781], [-4.659, -0.897, -2.781], [-6.212, 1.793, -2.781], [-1.553, -0.897, -2.781], [-3.106, 1.793, -2.781], [-4.659, 4.483, -2.781], [-4.659, -2.69, -2.193], [-6.212, 0.0, -2.193], [-3.106, 0.0, -2.193], [-4.659, 2.69, -2.193], [0.0, 0.0, -2.193], [-1.553, 2.69, -2.193], [-3.106, 5.38, -2.193], [-4.659, -2.69, -0.294], [-6.212, 0.0, -0.294], [-3.106, 0.0, -0.294], [-4.659, 2.69, -0.294], [0.0, 0.0, -0.294], [-1.553, 2.69, -0.294], [-3.106, 5.38, -0.294], [-6.212, -3.586, 0.294], [-1.553, 4.483, 0.294], [-4.659, -0.897, 0.294], [-6.212, 1.793, 0.294], [-1.553, -0.897, 0.294], [-3.106, 1.793, 0.294], [-4.659, 4.483, 0.294], [-6.212, -3.586, 2.193], [-1.553, 4.483, 2.193], [-4.659, -0.897, 2.193], [-6.212, 1.793, 2.193], [-1.553, -0.897, 2.193], [-3.106, 1.793, 2.193], [-4.659, 4.483, 2.193], [-4.659, -2.69, 2.781], [-6.212, 0.0, 2.781], [-3.106, 0.0, 2.781], [-4.659, 2.69, 2.781], [0.0, 0.0, 2.781], [-1.553, 2.69, 2.781], [-3.106, 5.38, 2.781], [-4.667, -2.69, 4.688], [-6.217, 0.007, 4.683], [-3.111, 0.004, 4.688], [-4.669, 2.69, 4.683], [-0.0, -0.002, 4.683], [-1.559, 2.692, 4.683], [-3.109, 5.378, 4.687], [-6.224, -3.591, 5.266], [-1.55, 4.484, 5.269], [-4.67, -0.893, 5.262], [-6.216, 1.795, 5.284], [-1.554, -0.894, 5.26], [-3.116, 1.804, 5.268], [-4.665, 4.48, 5.264], [-1.556, -0.892, 7.16], [-4.669, 4.481, 7.167], [-4.676, -0.893, 7.164], [-1.545, 4.488, 7.174], [-6.237, -3.597, 7.168], [-3.126, 1.812, 7.172], [-6.217, 1.797, 7.205], [-4.683, -2.696, 7.718], [-3.107, 5.379, 7.721], [-3.117, 0.01, 7.707], [-1.568, 2.696, 7.768], [-1.566, 8.068, 7.78], [-6.214, 0.004, 7.794], [-4.669, 2.703, 7.798], [-3.1, 5.385, 9.61], [-4.703, -2.706, 9.603], [-3.123, 0.009, 9.594], [-1.585, 2.703, 9.667], [-1.585, 8.057, 9.712], [-6.184, -0.0, 9.733], [-4.668, 2.736, 9.735], [-4.617, -0.936, 10.206], [-4.675, 4.567, 10.23], [-6.25, -3.572, 10.281], [-1.61, -0.912, 10.18], [-3.116, 1.781, 10.291], [-1.567, 4.494, 10.304], [-6.219, 1.811, 10.364], [-3.238, -2.093, 12.841], [-3.034, 1.053, 13.02], [-6.236, -3.379, 13.051], [-1.779, 4.758, 13.096], [-6.215, 1.906, 13.194], [-3.968, 3.37, 15.913], [-5.527, -1.078, 15.974], [-0.88, -0.211, 15.996], [-3.499, 0.729, 17.514], [-5.011, -3.785, 17.479], [-1.926, 5.163, 17.5], [-5.958, 1.59, 19.852], [-1.288, 2.428, 19.834], [-2.823, -2.06, 19.851], [-5.432, -1.113, 21.333], [-0.82, -0.231, 21.411], [-3.875, 3.345, 21.429]]}}, {"contact_face": "(0001)", "contact_strains_percent": [2.8, 2.8], "area_angstrom2": 75.2, "formula": "Al81Bi30N81", "electron_barrier_eV": 2.3, "hole_barrier_eV": 3.3, "interface_energy_J_per_m2": 2.0, "rough_electron_barrier_at_the_opposite_face_eV": 3.17, "k_mesh": [4, 4, 1], "largest_force_eV_per_angstrom": 0.073, "relaxation_settled": true, "thickest_mixed_layer_angstrom": 0.0, "contact_atoms": 30, "contact_atoms_over_3.6_angstrom_from_the_semiconductors": 16, "structure_from_the_learned_potential": {"lattice_angstrom": [[9.318, 0.0, 0.0], [-4.659, 8.069, 0.0], [3.64, -2.046, 37.69]], "species": ["Bi", "Bi", "Bi", "Bi", "Bi", "Bi", "Bi", "N", "N", "N", "N", "N", "N", "N", "N", "N", "Al", "Al", "Al", "Al", "Al", "Al", "Al", "Al", "Al", "N", "N", "N", "N", "N", "N", "N", "N", "N", "Al", "Al", "Al", "Al", "Al", "Al", "Al", "Al", "Al", "N", "N", "N", "N", "N", "N", "N", "N", "N", "Al", "Al", "Al", "Al", "Al", "Al", "Al", "Al", "Al", "N", "N", "N", "N", "N", "N", "N", "N", "N", "Al", "Al", "Al", "Al", "Al", "Al", "Al", "Al", "Al", "N", "N", "N", "N", "N", "N", "N", "N", "N", "Al", "Al", "Al", "Al", "Al", "Al", "Al", "Al", "Al", "N", "N", "N", "N", "N", "N", "N", "N", "N", "Al", "Al", "Al", "Al", "Al", "Al", "Al", "Al", "Al", "N", "N", "N", "N", "N", "N", "N", "N", "N", "Al", "Al", "Al", "Al", "Al", "Al", "Al", "Al", "Al", "N", "N", "N", "N", "N", "N", "N", "N", "N", "Al", "Al", "Al", "Al", "Al", "Al", "Al", "Al", "Al", "N", "N", "N", "N", "N", "N", "N", "N", "N", "Al", "Al", "Al", "Al", "Al", "Al", "Al", "Al", "Al", "Bi", "Bi", "Bi", "Bi", "Bi", "Bi", "Bi", "Bi", "Bi", "Bi", "Bi", "Bi", "Bi", "Bi", "Bi", "Bi", "Bi", "Bi", "Bi", "Bi", "Bi", "Bi", "Bi"], "cartesian_positions_angstrom": [[-3.093, 5.366, -12.575], [-0.003, 0.0, -12.572], [3.09, 5.354, -12.571], [-0.0, 5.681, -12.534], [7.512, 2.533, -12.531], [1.809, 2.524, -12.527], [4.657, 0.884, -12.072], [6.209, 5.376, -10.28], [-0.003, -0.005, -10.275], [3.102, 5.375, -10.272], [1.567, 2.676, -10.265], [7.748, 2.676, -10.266], [0.0, 5.394, -10.267], [4.657, 2.619, -10.184], [3.166, 0.031, -10.188], [6.151, 0.03, -10.186], [4.656, 4.435, -9.718], [-3.067, 7.193, -9.72], [3.065, 7.19, -9.717], [-0.001, 1.786, -9.688], [-1.555, 4.48, -9.691], [1.554, 4.48, -9.687], [-0.001, 7.174, -9.583], [3.111, 1.787, -9.584], [6.204, 1.787, -9.585], [4.66, 4.482, -7.803], [-3.106, 7.171, -7.805], [3.105, 7.172, -7.803], [-0.0, 1.798, -7.794], [-1.548, 4.478, -7.797], [1.547, 4.478, -7.793], [-0.0, 7.155, -7.709], [3.092, 1.8, -7.709], [6.226, 1.8, -7.71], [3.109, 5.38, -7.195], [6.209, 5.38, -7.194], [4.659, 8.064, -7.195], [-1.562, 8.063, -7.161], [1.561, 8.063, -7.16], [4.659, 2.699, -7.161], [-0.001, 5.367, -7.155], [1.543, 2.693, -7.154], [-1.544, 2.694, -7.155], [-0.0, -0.002, -5.292], [-1.546, 2.693, -5.268], [-3.106, 5.379, -5.292], [3.101, -0.004, -5.267], [1.546, 2.693, -5.268], [-0.0, 5.37, -5.268], [6.217, -0.004, -5.267], [4.658, 2.694, -5.267], [3.106, 5.378, -5.293], [3.108, 7.17, -4.681], [6.212, 1.793, -4.681], [4.658, 4.485, -4.681], [-3.109, 7.17, -4.681], [-0.0, 1.788, -4.675], [-1.556, 4.484, -4.675], [-0.0, 7.17, -4.681], [3.105, 1.793, -4.681], [1.556, 4.484, -4.675], [3.106, 7.173, -2.781], [6.212, 1.793, -2.781], [4.659, 4.483, -2.781], [-3.106, 7.173, -2.781], [0.0, 1.793, -2.781], [-1.553, 4.483, -2.781], [0.0, 7.173, -2.781], [3.106, 1.793, -2.781], [1.553, 4.483, -2.781], [0.0, 0.0, -2.193], [-1.553, 2.69, -2.193], [-3.106, 5.38, -2.193], [3.106, 0.0, -2.193], [1.553, 2.69, -2.193], [0.0, 5.38, -2.193], [6.212, 0.0, -2.193], [4.659, 2.69, -2.193], [3.106, 5.38, -2.193], [0.0, 0.0, -0.294], [-1.553, 2.69, -0.294], [-3.106, 5.38, -0.294], [3.106, 0.0, -0.294], [1.553, 2.69, -0.294], [0.0, 5.38, -0.294], [6.212, 0.0, -0.294], [4.659, 2.69, -0.294], [3.106, 5.38, -0.294], [3.106, 7.173, 0.294], [6.212, 1.793, 0.294], [4.659, 4.483, 0.294], [-3.106, 7.173, 0.294], [0.0, 1.793, 0.294], [-1.553, 4.483, 0.294], [0.0, 7.173, 0.294], [3.106, 1.793, 0.294], [1.553, 4.483, 0.294], [3.106, 7.173, 2.193], [6.212, 1.793, 2.193], [4.659, 4.483, 2.193], [-3.106, 7.173, 2.193], [0.0, 1.793, 2.193], [-1.553, 4.483, 2.193], [0.0, 7.173, 2.193], [3.106, 1.793, 2.193], [1.553, 4.483, 2.193], [0.0, 0.0, 2.781], [-1.553, 2.69, 2.781], [-3.106, 5.38, 2.781], [3.106, 0.0, 2.781], [1.553, 2.69, 2.781], [0.0, 5.38, 2.781], [6.212, 0.0, 2.781], [4.659, 2.69, 2.781], [3.106, 5.38, 2.781], [0.002, 0.005, 4.691], [-1.548, 2.688, 4.691], [-3.109, 5.38, 4.69], [3.102, 0.002, 4.692], [1.557, 2.69, 4.694], [-0.002, 5.375, 4.691], [6.21, -0.0, 4.692], [4.658, 2.69, 4.69], [3.106, 5.38, 4.69], [3.11, 7.175, 5.256], [6.213, 1.797, 5.256], [4.658, 4.483, 5.264], [-3.109, 7.172, 5.264], [0.006, 1.796, 5.27], [-1.559, 4.481, 5.259], [-0.006, 7.171, 5.251], [3.108, 1.794, 5.269], [1.555, 4.483, 5.263], [-0.012, 7.166, 7.163], [6.217, 1.798, 7.169], [-1.567, 4.478, 7.173], [3.112, 7.181, 7.169], [4.655, 4.483, 7.18], [1.557, 4.487, 7.182], [-3.114, 7.172, 7.183], [0.016, 1.802, 7.196], [3.116, 1.794, 7.192], [1.546, 8.068, 7.693], [-0.012, 5.37, 7.715], [-1.55, 2.689, 7.741], [-1.56, 8.065, 7.736], [3.11, 5.392, 7.739], [4.672, 2.694, 7.752], [6.202, 5.379, 7.752], [-0.001, 0.006, 7.75], [1.574, 2.701, 7.762], [1.52, 8.058, 9.597], [-0.034, 5.361, 9.63], [-1.54, 2.679, 9.666], [3.113, 5.42, 9.657], [-1.561, 8.047, 9.664], [6.191, 5.378, 9.674], [4.701, 2.692, 9.676], [-0.01, 0.018, 9.687], [1.607, 2.72, 9.705], [0.004, 7.147, 10.164], [6.239, 1.754, 10.243], [1.554, 4.544, 10.249], [-1.581, 4.472, 10.25], [3.068, 7.216, 10.237], [0.031, 1.819, 10.244], [3.164, 1.773, 10.271], [-3.124, 7.166, 10.27], [4.64, 4.487, 10.279], [7.076, 0.674, 12.896], [1.292, 5.696, 12.907], [3.876, 1.246, 12.993], [0.57, 2.162, 13.06], [-1.711, 4.38, 13.092], [4.231, 4.412, 13.126], [-3.213, 7.162, 13.118], [-0.719, 6.907, 16.216], [1.631, 2.868, 16.292], [3.942, 6.894, 16.174], [6.254, 2.846, 16.194], [-0.729, 1.502, 17.736], [-3.063, 5.549, 17.721], [3.967, 1.491, 17.802], [1.62, 5.604, 17.774], [1.555, 0.138, 20.218], [-0.722, 4.195, 20.134], [6.295, 0.126, 20.214], [3.933, 4.251, 20.219], [6.279, 2.868, 21.686], [3.932, 6.883, 21.852], [1.584, 2.86, 21.7], [-0.735, 6.864, 21.693]]}, "structure_relaxed_in_r2scan": {"lattice_angstrom": [[9.318, 0.0, 0.0], [-4.659, 8.069, 0.0], [3.652, -1.849, 37.566]], "species": ["Bi", "Bi", "Bi", "Bi", "Bi", "Bi", "Bi", "N", "N", "N", "N", "N", "N", "N", "N", "N", "Al", "Al", "Al", "Al", "Al", "Al", "Al", "Al", "Al", "N", "N", "N", "N", "N", "N", "N", "N", "N", "Al", "Al", "Al", "Al", "Al", "Al", "Al", "Al", "Al", "N", "N", "N", "N", "N", "N", "N", "N", "N", "Al", "Al", "Al", "Al", "Al", "Al", "Al", "Al", "Al", "N", "N", "N", "N", "N", "N", "N", "N", "N", "Al", "Al", "Al", "Al", "Al", "Al", "Al", "Al", "Al", "N", "N", "N", "N", "N", "N", "N", "N", "N", "Al", "Al", "Al", "Al", "Al", "Al", "Al", "Al", "Al", "N", "N", "N", "N", "N", "N", "N", "N", "N", "Al", "Al", "Al", "Al", "Al", "Al", "Al", "Al", "Al", "N", "N", "N", "N", "N", "N", "N", "N", "N", "Al", "Al", "Al", "Al", "Al", "Al", "Al", "Al", "Al", "N", "N", "N", "N", "N", "N", "N", "N", "N", "Al", "Al", "Al", "Al", "Al", "Al", "Al", "Al", "Al", "N", "N", "N", "N", "N", "N", "N", "N", "N", "Al", "Al", "Al", "Al", "Al", "Al", "Al", "Al", "Al", "Bi", "Bi", "Bi", "Bi", "Bi", "Bi", "Bi", "Bi", "Bi", "Bi", "Bi", "Bi", "Bi", "Bi", "Bi", "Bi", "Bi", "Bi", "Bi", "Bi", "Bi", "Bi", "Bi"], "cartesian_positions_angstrom": [[-3.182, 5.386, -12.559], [-0.024, 0.045, -12.543], [3.027, 5.386, -12.547], [-0.088, 5.628, -12.512], [7.564, 2.646, -12.513], [1.919, 2.476, -12.518], [4.732, 0.874, -12.185], [6.199, 5.383, -10.255], [-0.004, 0.002, -10.236], [3.1, 5.383, -10.231], [1.582, 2.674, -10.255], [7.761, 2.69, -10.247], [-0.006, 5.39, -10.247], [4.664, 2.636, -10.151], [3.153, 0.023, -10.149], [6.168, 0.027, -10.168], [4.652, 4.433, -9.699], [-3.064, 7.2, -9.7], [3.065, 7.196, -9.692], [0.011, 1.795, -9.68], [-1.563, 4.49, -9.675], [1.553, 4.476, -9.681], [-0.001, 7.188, -9.6], [3.131, 1.779, -9.595], [6.203, 1.789, -9.6], [4.657, 4.487, -7.776], [-3.11, 7.171, -7.777], [3.106, 7.173, -7.774], [0.002, 1.798, -7.777], [-1.555, 4.486, -7.775], [1.548, 4.48, -7.778], [0.004, 7.156, -7.705], [3.094, 1.801, -7.699], [6.23, 1.8, -7.705], [3.109, 5.383, -7.188], [6.202, 5.385, -7.184], [4.658, 8.064, -7.187], [-1.559, 8.064, -7.173], [1.56, 8.066, -7.165], [4.661, 2.698, -7.172], [-0.0, 5.372, -7.158], [1.548, 2.694, -7.158], [-1.545, 2.695, -7.159], [-0.0, 0.003, -5.278], [-1.545, 2.695, -5.264], [-3.105, 5.379, -5.277], [3.102, -0.003, -5.263], [1.546, 2.694, -5.263], [-0.001, 5.371, -5.263], [6.215, -0.001, -5.26], [4.66, 2.694, -5.263], [3.103, 5.379, -5.278], [3.107, 7.172, -4.686], [6.213, 1.794, -4.687], [4.658, 4.484, -4.686], [-3.107, 7.173, -4.686], [0.0, 1.793, -4.678], [-1.555, 4.484, -4.678], [-0.0, 7.172, -4.687], [3.106, 1.793, -4.689], [1.554, 4.483, -4.679], [3.106, 7.173, -2.781], [6.212, 1.793, -2.781], [4.659, 4.483, -2.781], [-3.106, 7.173, -2.781], [0.0, 1.793, -2.781], [-1.553, 4.483, -2.781], [0.0, 7.173, -2.781], [3.106, 1.793, -2.781], [1.553, 4.483, -2.781], [0.0, 0.0, -2.193], [-1.553, 2.69, -2.193], [-3.106, 5.38, -2.193], [3.106, 0.0, -2.193], [1.553, 2.69, -2.193], [0.0, 5.38, -2.193], [6.212, 0.0, -2.193], [4.659, 2.69, -2.193], [3.106, 5.38, -2.193], [0.0, 0.0, -0.294], [-1.553, 2.69, -0.294], [-3.106, 5.38, -0.294], [3.106, 0.0, -0.294], [1.553, 2.69, -0.294], [0.0, 5.38, -0.294], [6.212, 0.0, -0.294], [4.659, 2.69, -0.294], [3.106, 5.38, -0.294], [3.106, 7.173, 0.294], [6.212, 1.793, 0.294], [4.659, 4.483, 0.294], [-3.106, 7.173, 0.294], [0.0, 1.793, 0.294], [-1.553, 4.483, 0.294], [0.0, 7.173, 0.294], [3.106, 1.793, 0.294], [1.553, 4.483, 0.294], [3.106, 7.173, 2.193], [6.212, 1.793, 2.193], [4.659, 4.483, 2.193], [-3.106, 7.173, 2.193], [0.0, 1.793, 2.193], [-1.553, 4.483, 2.193], [0.0, 7.173, 2.193], [3.106, 1.793, 2.193], [1.553, 4.483, 2.193], [0.0, 0.0, 2.781], [-1.553, 2.69, 2.781], [-3.106, 5.38, 2.781], [3.106, 0.0, 2.781], [1.553, 2.69, 2.781], [0.0, 5.38, 2.781], [6.212, 0.0, 2.781], [4.659, 2.69, 2.781], [3.106, 5.38, 2.781], [0.001, 0.002, 4.683], [-1.549, 2.684, 4.683], [-3.112, 5.38, 4.684], [3.102, 0.0, 4.684], [1.557, 2.688, 4.687], [-0.003, 5.373, 4.684], [6.208, -0.003, 4.686], [4.657, 2.689, 4.683], [3.106, 5.38, 4.684], [3.11, 7.173, 5.263], [6.211, 1.794, 5.262], [4.655, 4.48, 5.273], [-3.11, 7.172, 5.273], [0.007, 1.792, 5.275], [-1.562, 4.478, 5.26], [-0.008, 7.167, 5.259], [3.109, 1.791, 5.278], [1.555, 4.481, 5.267], [-0.015, 7.158, 7.159], [6.212, 1.792, 7.16], [-1.575, 4.47, 7.157], [3.111, 7.179, 7.166], [4.648, 4.479, 7.179], [1.556, 4.484, 7.172], [-3.115, 7.171, 7.18], [0.018, 1.795, 7.185], [3.119, 1.786, 7.188], [1.54, 8.063, 7.71], [-0.02, 5.357, 7.722], [-1.55, 2.68, 7.749], [-1.56, 8.058, 7.763], [3.104, 5.391, 7.761], [4.672, 2.689, 7.777], [6.199, 5.376, 7.764], [-0.001, 0.004, 7.776], [1.576, 2.696, 7.775], [1.51, 8.052, 9.597], [-0.051, 5.335, 9.618], [-1.539, 2.665, 9.646], [3.1, 5.423, 9.671], [-1.552, 8.035, 9.682], [6.185, 5.375, 9.668], [4.701, 2.693, 9.693], [-0.003, 0.016, 9.7], [1.62, 2.714, 9.687], [0.011, 7.115, 10.178], [6.247, 1.751, 10.265], [1.538, 4.532, 10.267], [-1.597, 4.449, 10.248], [3.062, 7.229, 10.261], [0.037, 1.827, 10.277], [3.164, 1.768, 10.304], [-3.119, 7.156, 10.306], [4.636, 4.494, 10.294], [7.024, 0.772, 12.888], [1.201, 5.766, 12.883], [3.684, 1.417, 13.067], [0.577, 2.306, 13.017], [-1.874, 4.233, 13.054], [4.218, 4.602, 13.126], [-3.115, 7.137, 13.14], [-0.672, 6.984, 16.166], [1.716, 2.981, 16.227], [3.97, 7.002, 16.082], [6.264, 2.946, 16.156], [-0.667, 1.611, 17.674], [-3.038, 5.658, 17.688], [3.997, 1.549, 17.806], [1.684, 5.699, 17.758], [1.733, 0.177, 20.197], [-0.533, 4.224, 20.137], [6.47, 0.164, 20.187], [4.1, 4.273, 20.214], [6.461, 2.898, 21.676], [4.094, 6.914, 21.834], [1.772, 2.881, 21.726], [-0.556, 6.902, 21.679]]}}, {"contact_face": "(0001)", "contact_strains_percent": [4.7, 4.7], "area_angstrom2": 58.5, "formula": "Al63Bi22N63", "electron_barrier_eV": 2.01, "hole_barrier_eV": 3.6, "interface_energy_J_per_m2": 1.94, "rough_electron_barrier_at_the_opposite_face_eV": 3.15, "k_mesh": [4, 4, 1], "largest_force_eV_per_angstrom": 0.073, "relaxation_settled": true, "thickest_mixed_layer_angstrom": 0.0, "contact_atoms": 22, "contact_atoms_over_3.6_angstrom_from_the_semiconductors": 12, "structure_from_the_learned_potential": {"lattice_angstrom": [[-1.553, 8.069, 0.0], [-6.212, -5.38, 0.0], [1.056, -3.604, 36.964]], "species": ["Bi", "Bi", "Bi", "Bi", "Bi", "N", "N", "N", "N", "N", "N", "N", "Al", "Al", "Al", "Al", "Al", "Al", "Al", "N", "N", "N", "N", "N", "N", "N", "Al", "Al", "Al", "Al", "Al", "Al", "Al", "N", "N", "N", "N", "N", "N", "N", "Al", "Al", "Al", "Al", "Al", "Al", "Al", "N", "N", "N", "N", "N", "N", "N", "Al", "Al", "Al", "Al", "Al", "Al", "Al", "N", "N", "N", "N", "N", "N", "N", "Al", "Al", "Al", "Al", "Al", "Al", "Al", "N", "N", "N", "N", "N", "N", "N", "Al", "Al", "Al", "Al", "Al", "Al", "Al", "N", "N", "N", "N", "N", "N", "N", "Al", "Al", "Al", "Al", "Al", "Al", "Al", "N", "N", "N", "N", "N", "N", "N", "Al", "Al", "Al", "Al", "Al", "Al", "Al", "N", "N", "N", "N", "N", "N", "N", "Al", "Al", "Al", "Al", "Al", "Al", "Al", "Bi", "Bi", "Bi", "Bi", "Bi", "Bi", "Bi", "Bi", "Bi", "Bi", "Bi", "Bi", "Bi", "Bi", "Bi", "Bi", "Bi"], "cartesian_positions_angstrom": [[-4.656, 2.677, -12.553], [-3.306, -0.167, -12.539], [-6.249, -5.127, -12.54], [-2.866, 5.264, -12.539], [-6.217, -1.808, -12.014], [-4.661, 2.686, -10.278], [-6.212, -5.376, -10.258], [-3.103, 5.369, -10.258], [-3.115, -0.006, -10.257], [-1.477, 2.728, -10.221], [-4.736, -2.649, -10.219], [-6.216, -0.09, -10.217], [-4.713, 4.507, -9.737], [-3.057, 1.821, -9.737], [-6.212, 1.73, -9.736], [-1.554, -0.902, -9.684], [-1.565, 4.482, -9.586], [-6.21, -3.602, -9.584], [-4.653, -0.892, -9.586], [-4.668, 4.486, -7.818], [-3.097, 1.797, -7.818], [-6.212, 1.781, -7.816], [-1.553, -0.898, -7.789], [-1.568, 4.489, -7.716], [-6.212, -3.605, -7.716], [-4.645, -0.89, -7.717], [-4.659, 2.688, -7.212], [-3.093, 0.015, -7.166], [-3.128, 5.381, -7.166], [-7.757, 2.668, -7.165], [-6.212, 0.005, -7.16], [-1.559, 2.686, -7.159], [-4.654, -2.695, -7.159], [-4.656, -2.694, -5.268], [-6.211, 0.003, -5.269], [-3.098, 0.007, -5.275], [-4.659, 2.688, -5.302], [0.003, -0.012, -5.274], [-1.558, 2.687, -5.268], [-3.117, 5.381, -5.274], [-6.213, -3.591, -4.681], [-1.556, 4.484, -4.681], [-4.656, -0.896, -4.681], [-6.207, 1.792, -4.676], [-1.554, -0.898, -4.673], [-3.109, 1.796, -4.676], [-4.662, 4.477, -4.676], [-6.212, -3.586, -2.781], [-1.553, 4.483, -2.781], [-4.659, -0.897, -2.781], [-6.212, 1.793, -2.781], [-1.553, -0.897, -2.781], [-3.106, 1.793, -2.781], [-4.659, 4.483, -2.781], [-4.659, -2.69, -2.193], [-6.212, 0.0, -2.193], [-3.106, 0.0, -2.193], [-4.659, 2.69, -2.193], [0.0, 0.0, -2.193], [-1.553, 2.69, -2.193], [-3.106, 5.38, -2.193], [-4.659, -2.69, -0.294], [-6.212, 0.0, -0.294], [-3.106, 0.0, -0.294], [-4.659, 2.69, -0.294], [0.0, 0.0, -0.294], [-1.553, 2.69, -0.294], [-3.106, 5.38, -0.294], [-6.212, -3.586, 0.294], [-1.553, 4.483, 0.294], [-4.659, -0.897, 0.294], [-6.212, 1.793, 0.294], [-1.553, -0.897, 0.294], [-3.106, 1.793, 0.294], [-4.659, 4.483, 0.294], [-6.212, -3.586, 2.193], [-1.553, 4.483, 2.193], [-4.659, -0.897, 2.193], [-6.212, 1.793, 2.193], [-1.553, -0.897, 2.193], [-3.106, 1.793, 2.193], [-4.659, 4.483, 2.193], [-4.659, -2.69, 2.781], [-6.212, 0.0, 2.781], [-3.106, 0.0, 2.781], [-4.659, 2.69, 2.781], [0.0, 0.0, 2.781], [-1.553, 2.69, 2.781], [-3.106, 5.38, 2.781], [-4.655, -2.692, 4.69], [-6.212, 0.0, 4.688], [-3.109, -0.001, 4.695], [-4.659, 2.695, 4.689], [0.002, -0.002, 4.695], [-1.552, 2.693, 4.695], [-3.11, 5.378, 4.69], [-6.207, -3.584, 5.255], [-1.555, 4.492, 5.261], [-4.666, -0.902, 5.261], [-6.203, 1.791, 5.261], [-1.554, -0.901, 5.255], [-3.11, 1.797, 5.254], [-4.659, 4.483, 5.275], [-3.11, 1.798, 7.167], [-6.207, -3.583, 7.171], [-1.552, -0.9, 7.17], [-1.559, 4.502, 7.178], [-4.671, -0.908, 7.178], [-6.192, 1.79, 7.178], [-4.658, 4.484, 7.209], [-1.555, 2.703, 7.696], [-3.115, -0.003, 7.697], [-7.753, 2.685, 7.698], [-6.212, 0.002, 7.755], [-4.662, -2.692, 7.764], [-3.108, 5.388, 7.766], [-4.651, 2.689, 7.768], [-1.56, 2.714, 9.598], [-3.122, -0.011, 9.598], [-7.738, 2.684, 9.604], [-6.216, 0.001, 9.679], [-3.11, 5.418, 9.718], [-4.689, -2.704, 9.717], [-4.626, 2.677, 9.719], [-6.272, -3.612, 10.169], [-1.55, -0.826, 10.177], [-3.051, 1.759, 10.197], [-4.66, -0.888, 10.267], [-1.556, 4.483, 10.269], [-6.209, 1.791, 10.276], [-4.662, 4.486, 10.327], [-1.536, 0.868, 12.803], [-4.337, -0.599, 13.091], [-1.568, 4.033, 13.097], [-6.503, 1.903, 13.117], [-4.674, 4.477, 13.128], [-5.644, -2.701, 16.032], [-2.578, 6.237, 16.033], [-4.137, 1.802, 16.058], [-4.636, 4.482, 17.581], [-6.192, -0.02, 17.529], [-1.52, 0.883, 17.521], [-2.067, 3.559, 19.932], [-3.611, -0.916, 19.958], [-6.727, 2.676, 19.877], [-5.688, -2.748, 21.433], [-2.542, 6.273, 21.434], [-4.171, 1.793, 21.435]]}, "structure_relaxed_in_r2scan": {"lattice_angstrom": [[-1.553, 8.069, 0.0], [-6.212, -5.38, 0.0], [1.024, -3.499, 36.848]], "species": ["Bi", "Bi", "Bi", "Bi", "Bi", "N", "N", "N", "N", "N", "N", "N", "Al", "Al", "Al", "Al", "Al", "Al", "Al", "N", "N", "N", "N", "N", "N", "N", "Al", "Al", "Al", "Al", "Al", "Al", "Al", "N", "N", "N", "N", "N", "N", "N", "Al", "Al", "Al", "Al", "Al", "Al", "Al", "N", "N", "N", "N", "N", "N", "N", "Al", "Al", "Al", "Al", "Al", "Al", "Al", "N", "N", "N", "N", "N", "N", "N", "Al", "Al", "Al", "Al", "Al", "Al", "Al", "N", "N", "N", "N", "N", "N", "N", "Al", "Al", "Al", "Al", "Al", "Al", "Al", "N", "N", "N", "N", "N", "N", "N", "Al", "Al", "Al", "Al", "Al", "Al", "Al", "N", "N", "N", "N", "N", "N", "N", "Al", "Al", "Al", "Al", "Al", "Al", "Al", "N", "N", "N", "N", "N", "N", "N", "Al", "Al", "Al", "Al", "Al", "Al", "Al", "Bi", "Bi", "Bi", "Bi", "Bi", "Bi", "Bi", "Bi", "Bi", "Bi", "Bi", "Bi", "Bi", "Bi", "Bi", "Bi", "Bi"], "cartesian_positions_angstrom": [[-4.692, 2.604, -12.527], [-3.21, -0.213, -12.507], [-6.268, -4.935, -12.536], [-2.976, 5.136, -12.51], [-6.214, -1.732, -12.099], [-4.662, 2.682, -10.254], [-6.21, -5.358, -10.256], [-3.105, 5.361, -10.229], [-3.105, -0.006, -10.234], [-1.488, 2.729, -10.184], [-4.72, -2.646, -10.182], [-6.216, -0.058, -10.188], [-4.716, 4.507, -9.712], [-3.052, 1.824, -9.72], [-6.219, 1.745, -9.719], [-1.543, -0.9, -9.684], [-1.554, 4.481, -9.59], [-6.208, -3.58, -9.594], [-4.66, -0.888, -9.595], [-4.664, 4.483, -7.786], [-3.103, 1.796, -7.792], [-6.215, 1.793, -7.791], [-1.549, -0.897, -7.777], [-1.565, 4.493, -7.703], [-6.213, -3.601, -7.705], [-4.645, -0.886, -7.707], [-4.66, 2.689, -7.201], [-3.094, 0.014, -7.168], [-3.123, 5.382, -7.166], [-7.759, 2.677, -7.164], [-6.211, 0.01, -7.166], [-1.559, 2.689, -7.168], [-4.655, -2.692, -7.168], [-4.657, -2.691, -5.263], [-6.21, 0.005, -5.262], [-3.097, 0.007, -5.267], [-4.659, 2.69, -5.286], [0.002, -0.009, -5.264], [-1.557, 2.69, -5.263], [-3.116, 5.383, -5.265], [-6.213, -3.588, -4.688], [-1.555, 4.486, -4.689], [-4.655, -0.895, -4.688], [-6.208, 1.793, -4.682], [-1.553, -0.896, -4.678], [-3.107, 1.797, -4.682], [-4.662, 4.48, -4.683], [-6.212, -3.586, -2.781], [-1.553, 4.483, -2.781], [-4.659, -0.897, -2.781], [-6.212, 1.793, -2.781], [-1.553, -0.897, -2.781], [-3.106, 1.793, -2.781], [-4.659, 4.483, -2.781], [-4.659, -2.69, -2.193], [-6.212, 0.0, -2.193], [-3.106, 0.0, -2.193], [-4.659, 2.69, -2.193], [0.0, 0.0, -2.193], [-1.553, 2.69, -2.193], [-3.106, 5.38, -2.193], [-4.659, -2.69, -0.294], [-6.212, 0.0, -0.294], [-3.106, 0.0, -0.294], [-4.659, 2.69, -0.294], [0.0, 0.0, -0.294], [-1.553, 2.69, -0.294], [-3.106, 5.38, -0.294], [-6.212, -3.586, 0.294], [-1.553, 4.483, 0.294], [-4.659, -0.897, 0.294], [-6.212, 1.793, 0.294], [-1.553, -0.897, 0.294], [-3.106, 1.793, 0.294], [-4.659, 4.483, 0.294], [-6.212, -3.586, 2.193], [-1.553, 4.483, 2.193], [-4.659, -0.897, 2.193], [-6.212, 1.793, 2.193], [-1.553, -0.897, 2.193], [-3.106, 1.793, 2.193], [-4.659, 4.483, 2.193], [-4.659, -2.69, 2.781], [-6.212, 0.0, 2.781], [-3.106, 0.0, 2.781], [-4.659, 2.69, 2.781], [0.0, 0.0, 2.781], [-1.553, 2.69, 2.781], [-3.106, 5.38, 2.781], [-4.656, -2.692, 4.686], [-6.214, 0.003, 4.683], [-3.111, 0.0, 4.689], [-4.659, 2.697, 4.684], [0.001, -0.001, 4.689], [-1.553, 2.694, 4.689], [-3.112, 5.379, 4.685], [-6.209, -3.584, 5.262], [-1.557, 4.492, 5.266], [-4.668, -0.901, 5.265], [-6.204, 1.795, 5.268], [-1.555, -0.899, 5.262], [-3.112, 1.798, 5.261], [-4.659, 4.485, 5.285], [-3.114, 1.798, 7.163], [-6.21, -3.582, 7.167], [-1.554, -0.897, 7.166], [-1.563, 4.5, 7.171], [-4.679, -0.907, 7.168], [-6.194, 1.797, 7.173], [-4.658, 4.488, 7.208], [-1.56, 2.702, 7.714], [-3.123, -0.005, 7.712], [-7.755, 2.687, 7.719], [-6.22, 0.007, 7.768], [-4.666, -2.689, 7.781], [-3.105, 5.392, 7.788], [-4.651, 2.692, 7.793], [-1.565, 2.706, 9.606], [-3.141, -0.02, 9.595], [-7.741, 2.691, 9.612], [-6.233, 0.017, 9.675], [-3.099, 5.428, 9.722], [-4.692, -2.701, 9.715], [-4.619, 2.686, 9.731], [-6.268, -3.607, 10.183], [-1.56, -0.813, 10.209], [-3.054, 1.745, 10.225], [-4.684, -0.882, 10.278], [-1.554, 4.477, 10.29], [-6.208, 1.807, 10.304], [-4.655, 4.504, 10.346], [-1.666, 0.656, 12.796], [-4.616, -0.602, 13.053], [-1.465, 3.793, 13.076], [-6.375, 2.122, 13.132], [-4.604, 4.66, 13.114], [-5.545, -2.794, 15.962], [-2.431, 6.158, 15.896], [-4.012, 1.712, 15.946], [-4.475, 4.384, 17.491], [-6.068, -0.094, 17.471], [-1.391, 0.773, 17.462], [-2.056, 3.522, 19.865], [-3.634, -0.958, 19.849], [-6.765, 2.69, 19.788], [-5.677, -2.758, 21.447], [-2.555, 6.262, 21.356], [-4.177, 1.741, 21.344]]}}], "run_times": ["structure search with the learned potential PET-MAD, 3 runs (148 to 192 atoms): 434 to 973 s each on 16 vCPUs (AMD EPYC, Intel Xeon).", "r²SCAN relaxation in our DFT code, 3 runs (148 to 192 atoms): 141 to 375 s each on 16 vCPUs (AMD EPYC).", "r²SCAN single point in our DFT code (148 atoms): 375 s on 16 vCPUs (AMD EPYC).", "r²SCAN single point in our DFT code, 2 runs (148 to 192 atoms): 140 to 285 s each on 16 vCPUs (AMD EPYC)."]}